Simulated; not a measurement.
{"molecule": "Y(SiH3)3", "what": "How tris(silyl)yttrium ionises, takes up an electron and breaks into ions, in the gas", "formula": "H9Si3Y", "ligands": {"SiH3": "silyl"}, "about": "Each species is calculated as one molecule in vacuum, in its lowest form found. Molecules are chosen to fill series, and some have never been made.", "series": ["The ions of M(SiH3)3, in the gas", "The ions of YX3, in the gas", "The ions of YCp₃₋ₙ(SiH3)ₙ, in the gas", "The ions of Y(SiH3)₃₋ₙClₙ, in the gas", "Ions by the loss of SiH3 from M(SiH3)3, in the gas", "Ions by the loss of X from YX3, in the gas"], "method": {"program": "PySCF 2.15.1, with density fitting. Our own code converges most of its orbitals, by direct minimisation, moves the atoms, and does some of its sums in a faster order.", "structures": "Relaxed in ωB97X-D3(BJ) and def2-TZVP (def2-SVP on C and H past 12 atoms), with core potentials beyond Kr, and with diffuse s and p functions for an anion. Differences of its forces gave the harmonic vibrations. Hirshfeld's charges and spins rest on spherical, spin-restricted Hartree–Fock atoms in their ground configurations, with fractional fillings.", "search": "A neutral's shapes, conformers and spins were searched with the learned potential OrbMol-v2, and then with DFT. Each ion was relaxed in its likely spins, first in def2-SVP, from the neutral's structure, from forms that the potential proposed and, with up to 8 atoms, from stretched and bent ones. It's the lowest form that any start reached, even if its bonds changed. Other isomers weren't searched for, and may lie lower.", "energies": "Differences of single points on those structures, with all electrons and scalar relativity (X2C), in x2c-TZVPPall with diffuse s, p and d functions (on H, x2c-TZVPall with a diffuse s). Each electronic state is the lowest found in ωB97X-D3(BJ), and the other methods start from it. Open shells are unrestricted, and so is a singlet where that was found to lower it. The main method is ωB97M-V, whose VV10 term is added after convergence, and B2GP-PLYP is a double hybrid. Each species has the spin that is lowest in ωB97M-V, unless all three other functionals put another lower. PBE0, and r²SCAN more so, tend to spread a hole or an extra electron too widely, which makes such ions too stable. An anion counts only if it holds its electron, in ωB97M-V and at its own structure, since the energy of one that doesn't depends on the basis.", "CCSD(T)": "On BHandHLYP's determinant of the same state, in x2c-QZVPPall with diffuse s to f functions (on H, x2c-TZVPPall with diffuse s and p). The empty orbitals are cut to the natural ones with fillings over about 10⁻⁴, and MP2 adds the rest. The valence is correlated, with the outer core of groups 1 to 12 and the filled d shell of groups 13 and 14. It isn't extrapolated to a complete basis.", "shared_terms": "Every method's value includes the same spin–orbit shift, from two-component X2C with Boettger's screening, in a split-valence basis, with 30% exact and 70% non-collinear Slater exchange, whose spin part is scaled where a transition metal's spin would otherwise change. In tests that scaling itself lowered a state by up to 0.14 eV (2% of an ionisation energy), and which states had it isn't recorded. The shift can also miss much of a degenerate level's lowering, which matters most in small radicals of heavy metals. Adiabatic values and thresholds are for 0 K, with the same unscaled zero-point energies. Vertical ones have none. An affinity is positive where the anion lies below the neutral.", "neutrals_whose_search_was_refined_in_PBE0-D3(BJ)_in_dft": ["Y(SiH3)3", "Y(SiH3)2", "SiH3"]}, "checks_against_measurements": ["On 24 measured vertical ionisation energies of transition metals' compounds (d⁰ and d¹⁰ halides and oxides, metallocenes and two carbonyls), ωB97M-V is off by a mean of 0.22 eV (2.3%), which passes the limit of 5% that was set beforehand, as do its trends. It had no case like this one, so this counts as unchecked.", "On 23 measured adiabatic ionisation energies of transition metals' compounds (small oxides, carbonyls, Cp compounds and three monofluorides), ωB97M-V is off by a mean of 0.22 eV (2.9%), which passes the limit of 5% that was set beforehand, as do its trends. It had no case like this one, so this counts as unchecked.", "On 36 measured adiabatic electron affinities of transition metals' compounds (mostly oxides and carbonyls, with only two halides), ωB97M-V is off by a mean of 0.20 eV (9.8%), which passes the limit of 12% that was set beforehand, as do its trends. It had no case like this one, so this counts as unchecked.", "On 14 measured vertical detachment energies (two thirds of them of metal halides' closed-shell anions), ωB97M-V is off by a mean of 0.13 eV (2.7%), but that is too few to judge. It gave no value for 1 more. Its mean signed error is -2.0%, and its largest is 0.22 eV. Its differences between related molecules are 17% off, and 5 of the 5 that are clearly not zero have the right sign. The other methods' mean errors are PBE0-D3(BJ) 11.1% on 14, r²SCAN-D4 15.0% on 14, B2GP-PLYP-D3(BJ) 5.4% on 14, CCSD(T) 1.2% on 14.", "On 16 measured thresholds of dissociative ionisation (of halomethanes, three hydrides and three carbonyls), ωB97M-V is off by a mean of 0.25 eV (2.1%), which passes the limit of 3% that was set beforehand, as do its trends. It had no case like this one, so this counts as unchecked.", "Vertical affinities and the other thresholds have no check of their own."], "check_of_the_search": "120 of these molecules, of up to 25 atoms, were drawn at random and calculated again from other starts, with twice the search. Of 63 main-group ones, 59 kept their ionisation energies and adiabatic affinity within 0.05 eV (about 0.5% of an ionisation energy), and in 1 a value changed by over 0.2 eV or only one search found the ion. Of 57 with a transition metal, 54 kept their ionisation energies and adiabatic affinity within 0.05 eV (about 0.5% of an ionisation energy), and in none a value changed by over 0.2 eV or only one search found the ion.", "check_in_a_second_code": "Psi4 1.11 repeated ωB97M-V's single points for 56 small molecules drawn at random, from its own first guess and with no search for the electronic state. Of 99 adiabatic ionisation energies and affinities, 88 agree within 0.02 eV (about 0.2% of an ionisation energy, or 1% of an affinity), and 9 differ by over 0.1 eV. In 8 of those Psi4's total energies are the higher, as they would be if it stopped in a higher state. The median difference is 0.3 meV. ", "doubts": ["Some of these results are doubtful; see the notes after them."], "ionisation": {"vertical_ionisation_energy": {"eV": {"ωB97M-V": 8.53, "PBE0-D3(BJ)": 8.18, "r²SCAN-D4": 8.0, "B2GP-PLYP-D3(BJ)": 8.35, "CCSD(T)": 8.58}, "agreement": "They agree on its sign, and span 0.58 eV (7% of ωB97M-V's).", "of_which_eV": {"spin–orbit": -0.01}}, "adiabatic_ionisation_energy": {"the_ion_is": "rearranged", "eV": {"ωB97M-V": 6.46, "PBE0-D3(BJ)": 6.29, "r²SCAN-D4": 6.24, "B2GP-PLYP-D3(BJ)": 6.43, "CCSD(T)": 6.62}, "agreement": "They agree on its sign, and span 0.38 eV (6% of ωB97M-V's).", "of_which_eV": {"zero-point": 0.13, "spin–orbit": 0.0}}, "the_ion's_relaxation_from_the_neutral's_structure_in_ωB97M-V_eV": -2.22, "the_orbital_that_is_emptied_in_ωB97M-V": {"percent_on": {"Si 3p": 64, "Y 4d": 14, "H 1s": 9, "Si 3s": 7, "beyond the free atoms' filled and partly filled shells": 5}, "rms_radius_Å": 2.4, "without_that_electron_it_is_a": "doublet"}, "notes": ["Y(SiH3)3⁺ has 2 new Y–H contacts at a bonding distance (2.11, 2.13 Å) and 1 new Si–Si contact at a bonding distance (2.31 Å).", "A spectrum is unlikely to show the adiabatic value, since that form is so unlike the neutral, and a barrier may lie between them.", "In the search's def2-SVP, the lowest form with the neutral's bonds is a doublet 1.4 eV higher, which may not be a minimum."]}, "attachment": {"vertical_electron_affinity": {"eV": {"ωB97M-V": 1.54, "PBE0-D3(BJ)": 1.59, "r²SCAN-D4": 1.66, "B2GP-PLYP-D3(BJ)": 1.53, "CCSD(T)": 1.58}, "agreement": "They agree on its sign, and span 0.13 eV (8% of ωB97M-V's).", "of_which_eV": {"spin–orbit": 0.0}}, "adiabatic_electron_affinity": {"eV": {"ωB97M-V": 1.73, "PBE0-D3(BJ)": 1.79, "r²SCAN-D4": 1.85, "B2GP-PLYP-D3(BJ)": 1.73, "CCSD(T)": 1.81}, "agreement": "They agree on its sign, and span 0.12 eV (7% of ωB97M-V's).", "of_which_eV": {"zero-point": 0.03, "spin–orbit": 0.0}}, "anion's_vertical_detachment_energy": {"eV": {"ωB97M-V": 1.85, "PBE0-D3(BJ)": 1.87, "r²SCAN-D4": 1.9, "B2GP-PLYP-D3(BJ)": 1.83, "CCSD(T)": 1.9}, "agreement": "They agree on its sign, and span 0.07 eV (4% of ωB97M-V's).", "of_which_eV": {"spin–orbit": 0.0}}, "the_ion's_relaxation_from_the_neutral's_structure_in_ωB97M-V_eV": -0.16, "the_extra_electron's_orbital_in_the_relaxed_anion_in_ωB97M-V": {"percent_on": {"Y 4d": 52, "Y 5s": 25, "beyond the free atoms' filled and partly filled shells": 17}, "rms_radius_Å": 2.0, "without_that_electron_it_is_a": "singlet"}}, "breaking": {"a_threshold_is": "The least energy that an electron has to bring, for two parts at rest in their lowest forms. An ion can appear later than that, since no barrier or rate of breaking is calculated, and attachment happens only at the molecule's resonances, which aren't calculated either. A negative threshold means that the step gives out energy. To break a bond into neutrals or an ion pair, an electron usually has to excite the molecule first, which can take several eV more than the energy given. Only the breaks that are listed were calculated, and another, such as one within a ligand or the loss of H2 or HX, may need less.", "breaks": [{"parts": [{"species": "Y(SiH3)2", "name": "bis(silyl)yttrium", "spins": {"Y(SiH3)2": "doublet", "Y(SiH3)2⁺": "singlet", "Y(SiH3)2⁻": "singlet"}, "in_ωB97M-V_eV": {"adiabatic ionisation energy": 6.21, "adiabatic electron affinity": 1.53}}, {"species": "SiH3", "name": "silyl radical", "spins": {"SiH3": "doublet", "SiH3⁺": "singlet", "SiH3⁻": "singlet"}, "in_ωB97M-V_eV": {"adiabatic ionisation energy": 7.97, "adiabatic electron affinity": 1.45}}], "thresholds": [{"bond dissociation energy at 0 K": "Y(SiH3)3 → Y(SiH3)2 + SiH3", "eV": {"ωB97M-V": 2.48, "PBE0-D3(BJ)": 2.37, "r²SCAN-D4": 2.28, "B2GP-PLYP-D3(BJ)": 2.35, "CCSD(T)": 2.51}, "agreement": "They agree on its sign, and span 0.23 eV (9% of ωB97M-V's).", "of_which_eV": {"zero-point": -0.06, "spin–orbit": 0.0}}, {"dissociative ionisation": "e⁻ + Y(SiH3)3 → Y(SiH3)2⁺ + SiH3 + 2 e⁻", "eV": {"ωB97M-V": 8.7, "PBE0-D3(BJ)": 8.58, "r²SCAN-D4": 8.5, "B2GP-PLYP-D3(BJ)": 8.53, "CCSD(T)": 8.76}, "agreement": "They agree on its sign, and span 0.26 eV (3% of ωB97M-V's).", "of_which_eV": {"zero-point": -0.04, "spin–orbit": 0.0}, "dissociation_energy_of_Y(SiH3)3⁺_into_these_in_ωB97M-V_eV": 2.24}, {"dissociative ionisation": "e⁻ + Y(SiH3)3 → Y(SiH3)2 + SiH3⁺ + 2 e⁻", "eV": {"ωB97M-V": 10.46, "PBE0-D3(BJ)": 10.6, "r²SCAN-D4": 10.62, "B2GP-PLYP-D3(BJ)": 10.36, "CCSD(T)": 10.61}, "agreement": "They agree on its sign, and span 0.26 eV (2% of ωB97M-V's).", "of_which_eV": {"zero-point": -0.03, "spin–orbit": 0.0}, "dissociation_energy_of_Y(SiH3)3⁺_into_these_in_ωB97M-V_eV": 4.0}, {"dissociative attachment": "e⁻ + Y(SiH3)3 → Y(SiH3)2⁻ + SiH3", "eV": {"ωB97M-V": 0.96, "PBE0-D3(BJ)": 0.95, "r²SCAN-D4": 0.81, "B2GP-PLYP-D3(BJ)": 0.89, "CCSD(T)": 0.8}, "agreement": "They agree on its sign, and span 0.16 eV (17% of ωB97M-V's).", "of_which_eV": {"zero-point": -0.1, "spin–orbit": -0.01}, "dissociation_energy_of_Y(SiH3)3⁻_into_these_in_ωB97M-V_eV": 2.69}, {"dissociative attachment": "e⁻ + Y(SiH3)3 → Y(SiH3)2 + SiH3⁻", "eV": {"ωB97M-V": 1.04, "PBE0-D3(BJ)": 1.06, "r²SCAN-D4": 1.01, "B2GP-PLYP-D3(BJ)": 1.11, "CCSD(T)": 1.14}, "agreement": "They agree on its sign, and span 0.13 eV (12% of ωB97M-V's).", "of_which_eV": {"zero-point": -0.11, "spin–orbit": 0.0}, "dissociation_energy_of_Y(SiH3)3⁻_into_these_in_ωB97M-V_eV": 2.77}, {"ion pair": "e⁻ + Y(SiH3)3 → Y(SiH3)2⁺ + SiH3⁻ + e⁻", "eV": {"ωB97M-V": 7.25, "PBE0-D3(BJ)": 7.26, "r²SCAN-D4": 7.23, "B2GP-PLYP-D3(BJ)": 7.28, "CCSD(T)": 7.39}, "agreement": "They agree on its sign, and span 0.16 eV (2% of ωB97M-V's).", "of_which_eV": {"zero-point": -0.09, "spin–orbit": 0.0}}]}], "notes": ["In ωB97M-V the lowest dissociative ionisation here is e⁻ + Y(SiH3)3 → Y(SiH3)2⁺ + SiH3 + 2 e⁻, at 8.70 eV. It's the lowest in the other methods too.", "In ωB97M-V the lowest dissociative attachment here is e⁻ + Y(SiH3)3 → Y(SiH3)2⁻ + SiH3, at 0.96 eV. It's the lowest in the other methods too."]}, "structures": [{"species": "Y(SiH3)3", "spin": "singlet", "in_ωB97X-D3(BJ)": {"parts": [{"part": "Y", "count": 1, "Hirshfeld_charge_e": 0.77}, {"part": "SiH3", "count": 3, "distances_Å": {"Y–Si": 2.857}, "Hirshfeld_charge_e": -0.26}], "angles_degrees": {"Si–Y–Si": [118]}, "zero_point_energy_eV": 1.889, "atoms_Å": "Y 0.000 0.000 0.000; Si -1.518 -1.420 -1.959; H -0.718 -2.388 -2.776; H -2.187 -0.515 -2.949; H -2.634 -2.236 -1.374; Si -0.932 2.583 0.789; H -0.480 3.653 -0.160; H -0.449 3.031 2.136; H -2.425 2.714 0.841; Si 2.804 -0.527 0.153; H 3.455 -0.565 -1.197; H 3.131 -1.854 0.773; H 3.585 0.477 0.945"}}, {"species": "Y(SiH3)3⁺", "spin": "doublet", "⟨S²⟩_in_ωB97M-V": 0.75, "starts_relaxed": {"by the learned potential": 16, "by DFT": 4}, "in_ωB97X-D3(BJ)": {"parts": [{"part": "Y", "count": 1, "Hirshfeld_charge_e": 0.85, "Hirshfeld_spin": 0.62}, {"part": "SiH3", "count": 1, "distances_Å": {"Y–Si": 2.792}, "Hirshfeld_charge_e": -0.14, "Hirshfeld_spin": 0.02}, {"part": "SiH3", "count": 1, "distances_Å": {"Y–Si": 2.997}, "Hirshfeld_charge_e": 0.15, "Hirshfeld_spin": 0.17}, {"part": "SiH3", "count": 1, "distances_Å": {"Y–Si": 2.941}, "Hirshfeld_charge_e": 0.14, "Hirshfeld_spin": 0.19}], "angles_degrees": {"Si–Y–Si": [46, 77, 81]}, "zero_point_energy_eV": 2.022, "atoms_Å": "Y 0.000 0.000 0.000; Si -0.474 -0.197 -2.745; H 0.524 -1.140 -3.333; H -0.329 1.102 -3.464; H -1.831 -0.733 -3.060; Si 0.728 2.801 -0.777; H 0.037 3.283 -1.984; H 1.100 3.856 0.191; H -0.412 2.090 0.044; Si 2.386 1.242 -1.188; H 2.436 0.808 -2.596; H 2.083 -0.065 -0.343; H 3.703 1.570 -0.601"}}, {"species": "Y(SiH3)3⁻", "spin": "doublet", "⟨S²⟩_in_ωB97M-V": 0.75, "starts_relaxed": {"by the learned potential": 16, "by DFT": 3}, "in_ωB97X-D3(BJ)": {"parts": [{"part": "Y", "count": 1, "Hirshfeld_charge_e": 0.23, "Hirshfeld_spin": 0.88}, {"part": "SiH3", "count": 3, "distances_Å": {"Y–Si": 2.947}, "Hirshfeld_charge_e": -0.41, "Hirshfeld_spin": 0.04}], "angles_degrees": {"Si–Y–Si": [112, 113]}, "zero_point_energy_eV": 1.855, "atoms_Å": "Y 0.000 0.000 0.000; Si -1.435 -1.283 -2.232; H -1.117 -2.738 -2.489; H -1.227 -0.673 -3.599; H -2.943 -1.308 -2.129; Si -0.891 2.772 0.464; H -0.617 3.759 -0.646; H -0.296 3.478 1.661; H -2.372 2.965 0.694; Si 2.928 -0.256 -0.236; H 3.567 0.434 -1.419; H 3.466 -1.662 -0.368; H 3.744 0.283 0.916"}}], "notes_on_the_results": {"doubts": ["The methods disagree on the spin of Y(SiH3)2⁺: the triplet is lower in r²SCAN-D4, by up to 0.07 eV. The relaxed Y(SiH3)2⁺ is taken as the singlet in every method."]}, "run_times": ["ωB97X-D3(BJ) relaxations of a neutral species, with its vibrations, and its single points in four functionals and with spin–orbit coupling, and its ions at that structure, its Hartree–Fock orbitals and its dipole in small fields, in PySCF (13 atoms): 573 s on 8 vCPUs (AMD EPYC).", "CCSD(T) in a quadruple-zeta basis, in PySCF, 9 runs (9 to 13 atoms): 59 to 2,121 s each on 8 vCPUs (AMD EPYC, Intel Xeon).", "search over the ions' shapes, conformers and spins, with the learned potential OrbMol-v2, 3 runs (4 to 13 atoms): 14 to 39 s each on 4 vCPUs (AMD EPYC).", "ωB97X-D3(BJ) relaxations of a cation, with its vibrations, and its single points in four functionals and with spin–orbit coupling, in PySCF (13 atoms): 833 s on 8 vCPUs (Intel Xeon).", "ωB97X-D3(BJ) relaxations of an anion, with its vibrations, and its single points in four functionals and with spin–orbit coupling, in PySCF (13 atoms): 463 s on 8 vCPUs (Intel Xeon).", "ωB97X-D3(BJ) relaxations of a neutral species, with its vibrations, and its single points in four functionals and with spin–orbit coupling, and its ions at that structure, its Hartree–Fock orbitals and its dipole in small fields, in PySCF, 2 runs (4 to 9 atoms): 38 to 884 s each on 4 vCPUs (AMD EPYC, Intel Xeon).", "ωB97X-D3(BJ) relaxations of a cation, with its vibrations, and its single points in four functionals and with spin–orbit coupling, in PySCF, 2 runs (4 to 9 atoms): 35 to 1,228 s each on 4 vCPUs (AMD EPYC).", "ωB97X-D3(BJ) relaxations of an anion, with its vibrations, and its single points in four functionals and with spin–orbit coupling, in PySCF, 2 runs (4 to 9 atoms): 55 to 1,557 s each on 4 vCPUs (AMD EPYC).", "CCSD(T) in a quadruple-zeta basis, in PySCF, 3 runs (4 atoms): 8 to 25 s each on 4 vCPUs (AMD EPYC)."]}